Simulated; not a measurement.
{"formula": "Sc5Ni2Ga5", "space_group": "C2/m", "property": "electric field gradients and quadrupole couplings", "method": {"name": "r²SCAN", "program": "our DFT code", "known_error": "In our tests on 74 crystals, 83 quadrupole couplings of various elements lay typically 10% from the measured ones, and within 25% four times in five, though small ones can be far off."}, "notes": ["The gradients are for atoms at rest. Vzz is the tensor's principal value of largest size. A coupling is the size of eQVzz/h, for the isotope's tabulated quadrupole moment Q (Stone, IAEA, INDC(NDS)-0833, 2021). A site's number counts its element's sites in the structure's order.", "The gradient at Ni is less sure than the known error says. In our repeats of gradients over 0.3 × 10²¹ V/m² that passed our other checks, our DFT code's and VASP's sizes differed by over a quarter at 17 of 48 sites of Ni and 12 of 44 of Ir, against 4% of all others."], "caution": "Some of these results are doubtful; see the notes after them.", "values": {"sites": {"Sc1": {"Vzz_1e21_V_per_m2": 2.3, "asymmetry": 0.94, "isotope": "45Sc", "quadrupole_coupling_size_MHz": 12.2, "highest_NQR_line_MHz": 2.38}, "Sc2": {"Vzz_1e21_V_per_m2": -3.71, "asymmetry": 0.0, "isotope": "45Sc", "quadrupole_coupling_size_MHz": 19.7, "highest_NQR_line_MHz": 4.23}, "Sc3": {"Vzz_1e21_V_per_m2": -3.71, "asymmetry": 0.64, "isotope": "45Sc", "quadrupole_coupling_size_MHz": 19.7, "highest_NQR_line_MHz": 4.05}, "Ni": {"Vzz_1e21_V_per_m2": 3.0, "asymmetry": 0.98, "isotope": "61Ni", "quadrupole_coupling_size_MHz": 11.8, "highest_NQR_line_MHz": 6.75}, "Ga1": {"Vzz_1e21_V_per_m2": -2.83, "asymmetry": 0.55, "Vzz_axis": "along b", "isotope": "69Ga", "quadrupole_coupling_size_MHz": 11.7, "highest_NQR_line_MHz": 6.14}, "Ga2": {"Vzz_1e21_V_per_m2": -7.39, "asymmetry": 0.68, "Vzz_axis": "along b", "isotope": "69Ga", "quadrupole_coupling_size_MHz": 30.6, "highest_NQR_line_MHz": 16.4}, "Ga3": {"Vzz_1e21_V_per_m2": -7.44, "asymmetry": 0.48, "Vzz_axis": "along b", "isotope": "69Ga", "quadrupole_coupling_size_MHz": 30.7, "highest_NQR_line_MHz": 16.0}}}, "structure": {"cell": {"a": 14.155, "b": 4.259, "c": 8.807, "beta": 128.41}, "sites": [["Sc", "2a", 0, 0, 0], ["Sc", "4i", 0.1395, 0, 0.8343], ["Sc", "4i", 0.1573, 0, 0.4829], ["Ni", "4i", 0.3422, 0, 0.879], ["Ga", "2d", 0, 0.5, 0.5], ["Ga", "4i", 0.2576, 0, 0.2542], ["Ga", "4i", 0.4781, 0, 0.7766]], "relaxed_in": "r²SCAN", "starting_structure": "a calculated one from the Alexandria database"}, "ground_state": {"method": "r²SCAN", "program": "our DFT code", "energy_above_hull_meV_per_atom": 34, "magnetic_order": "none"}, "notes_on_the_results": {"notes": ["By Löwdin's projections, Ga1's p orbital along the axis of Vzz holds 0.97 electrons, and the two across it 0.75 each on average; Ga2's p orbital along the axis of Vzz holds 1.02 electrons, and the two across it 0.89 each on average; Ga3's p orbital along the axis of Vzz holds 1.02 electrons, and the two across it 0.84 each on average. These counts move charge from anions to cations, so they compare only between sites with like neighbours, and to about 0.03 electron. In our tests such counts followed large changes of a gradient, but not always those of about 10%.", "At Sc1, Sc2, Sc3 and Ni, a coarser mesh of k-points may change the gradient by up to a quarter, or by 0.04 × 10²¹ V/m² where it is small.", "Where the asymmetry is near 1, Vzz's sign and axis say little."]}, "run_times": {"this_property": ["Our DFT code, r²SCAN single point with electric field gradients, 2 runs (12 atoms): 9 s (432 k-points) and 33 s (1,080 k-points) on 16 vCPUs (AMD EPYC).", "Our DFT code, r²SCAN single point (12 atoms, 432 k-points): 13 s on 16 vCPUs (AMD EPYC).", "Together these used 15 vCPU-minutes."]}}